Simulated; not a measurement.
{"formula": "C18H22MgO14", "space_group": "P-1", "property": "relaxed structure and formation energy", "method": {"name": "r²SCAN+rVV10", "program": "dft", "known_error": "On molecular and organic crystals with hydrogen in our tests, none with a Hubbard U, it put 14 formation energies 0.1 eV per atom below their measured enthalpies, and made volumes 5% too small, on average. Its competing phases and elements may have used any of our builds. Put on one zero, their energies agreed within 0.13 meV per atom in nine of ten, but about one magnetic run in fifty ended in another state."}, "notes": ["The hull is built from a list of measured and predicted phases of these elements, in the same method. Most of those were relaxed by a learned potential and then loosely by DFT, which in a few left the potential's cell as it was.", "The formation energy leaves out zero-point energy, which matters with so much hydrogen.", "The cohesive energy is relative to free atoms, and not to free molecules.", "An organic compound can lie far above the hull and still keep, since its bonds change only over high barriers.", "The groups are judged by their atoms' distances, and leave out bonds to metals.", "A label such as H1 counts that element's sites, in the structure's order.", "The formation energy is relative to hcp Mg, H₂ molecules, graphite and O₂ molecules.", "Our list of phases has no other structure of this formula, so none was compared.", "In a crystal of molecules, the gap in r²SCAN+rVV10 was typically 35 to 45% narrower than by G₀W₀ in our tests."], "structure": {"cell": {"a": 4.832, "b": 5.507, "c": 18.069, "alpha": 92.16, "beta": 93.29, "gamma": 94.36}, "sites": [["Mg", "1a", 0, 0, 0], ["H", "2i", 0.1434, 0.271, 0.678], ["H", "2i", 0.1608, 0.4249, 0.419], ["H", "2i", 0.1359, 0.6339, 0.7463], ["H", "2i", 0.1924, 0.7734, 0.2237], ["H", "2i", 0.2152, 0.7274, 0.1023], ["H", "2i", 0.2455, 0.3811, 0.0493], ["H", "2i", 0.3815, 0.8183, 0.484], ["H", "2i", 0.4339, 0.9587, 0.1016], ["H", "2i", 0.3872, 0.4919, 0.8026], ["H", "2i", 0.4464, 0.2852, 0.989], ["H", "2i", 0.494, 0.4761, 0.3225], ["C", "2i", 0.0032, 0.1087, 0.6793], ["C", "2i", 0.0156, 0.9255, 0.6242], ["C", "2i", 0.1075, 0.6942, 0.8631], ["C", "2i", 0.1673, 0.2833, 0.3759], ["C", "2i", 0.1828, 0.9164, 0.2662], ["C", "2i", 0.2252, 0.9605, 0.5689], ["C", "2i", 0.2768, 0.6576, 0.796], ["C", "2i", 0.3563, 0.3115, 0.3211], ["C", "2i", 0.3619, 0.1281, 0.2657], ["O", "2i", 0.1101, 0.4448, 0.134], ["O", "2i", 0.1951, 0.8586, 0.9109], ["O", "2i", 0.2253, 0.7826, 0.5186], ["O", "2i", 0.2543, 0.3123, -0.0017], ["O", "2i", 0.2937, 0.855, 0.0716], ["O", "2i", 0.3883, 0.1454, 0.571], ["O", "2i", 0.4678, 0.8642, 0.7913]], "relaxed_in": "r²SCAN+rVV10", "before_relaxation": {"source": "a measured one from the Crystallography Open Database", "space_group": "P-1", "cell": {"a": 4.922, "b": 5.755, "c": 18.432, "alpha": 94.13, "beta": 91.95, "gamma": 96.13}, "sites": [["Mg", "1a", 0, 0, 0], ["H", "2i", 0.1245, 0.245, 0.6803], ["H", "2i", 0.1507, 0.3951, 0.4097], ["H", "2i", 0.1753, 0.6399, 0.7551], ["H", "2i", 0.1803, 0.8008, 0.2279], ["H", "2i", 0.215, 0.746, 0.096], ["H", "2i", 0.24, 0.362, 0.043], ["H", "2i", 0.3582, 0.8297, 0.4935], ["H", "2i", 0.379, 0.94, 0.0971], ["H", "2i", 0.3912, 0.5254, 0.8017], ["H", "2i", 0.429, 0.283, 0.997], ["H", "2i", 0.4582, 0.4427, 0.3181], ["C", "2i", 0.009, 0.1063, 0.6808], ["C", "2i", 0.0217, 0.9282, 0.6265], ["C", "2i", 0.1257, 0.6953, 0.8653], ["C", "2i", 0.1557, 0.2764, 0.373], ["C", "2i", 0.1736, 0.9205, 0.2643], ["C", "2i", 0.2268, 0.9597, 0.5698], ["C", "2i", 0.2945, 0.6629, 0.7986], ["C", "2i", 0.3402, 0.3053, 0.3182], ["C", "2i", 0.3468, 0.1267, 0.2636], ["O", "2i", 0.0835, 0.4494, 0.1324], ["O", "2i", 0.203, 0.8593, 0.9124], ["O", "2i", 0.2329, 0.7959, 0.5204], ["O", "2i", 0.2674, 0.2976, 0.0027], ["O", "2i", 0.2673, 0.8553, 0.0711], ["O", "2i", 0.3875, 0.1476, 0.5743], ["O", "2i", 0.4854, 0.8654, 0.7945]]}}, "values": {"formation_energy_eV_per_atom": -0.695, "energy_above_hull_meV_per_atom": 151, "cohesive_energy_eV_per_atom": 4.91, "band_gap_eV": 3.41, "gap_is_direct": false, "least_direct_gap_eV": 3.5, "density_g_per_cm3": 1.69, "volume_Å3_per_atom": 8.7, "magnetic_order": "none", "covalent_groups_of_non_metals_per_formula_unit": {"C9H7O5": 2, "H2O": 4}, "dimensions_of_bonding": 0, "is_polar": false, "nearest_neighbours_Å": {"H–O": 0.97, "H–C": 1.08, "C–O": 1.24, "C–C": 1.38, "Mg–O": 2.04}, "neighbours": {"Mg": "6 O (2 at 2.04, 2 at 2.07 and 2 at 2.09 Å) [MgO₆ octahedron]", "H1, H2, H3, H4, H9 and H11": "1 C at 1.08 to 1.10 Å", "H5, H6 and H7": "1 O at 0.98 to 1.02 Å, facing 1 O at 1.54 to 1.73 Å (O–H···O 159 to 176°)", "H8": "1 O at 0.98 Å, facing 1 O at 2.02 Å (O–H···O 138°)", "H10": "1 O at 0.97 Å, facing 1 O at 1.90 Å (O–H···O 149°)", "C1, C4, C5 and C8": "1 H at 1.08 Å and 2 C at 1.38 to 1.40 Å (C–C–C 119 to 121°)", "C2": "3 C (2 at 1.40 and 1 at 1.47 Å)", "C3 and C6": "2 O at 1.24 to 1.31 Å (123 to 126° apart) and 1 C at 1.47 to 1.52 Å", "C7": "2 H at 1.09 and 1.10 Å (109° apart), 1 O at 1.42 Å and 1 C at 1.52 Å (O–C–C 109°)", "C9": "1 O at 1.35 Å and 2 C at 1.40 Å", "O1 and O6": "1 C at 1.24 to 1.26 Å", "O2": "1 C at 1.26 Å and 1 Mg at 2.07 Å", "O3": "1 H at 1.02 Å and 1 C at 1.31 Å", "O4 and O5": "2 H at 0.97 to 0.99 Å (109° apart) and 1 Mg at 2.04 to 2.09 Å", "O7": "2 C at 1.35 and 1.42 Å (119° apart)"}, "lowest_mixture_of_other_formulas": [{"formula": "H2O", "space_group": "R-3", "share_of_atoms": 0.6, "formation_energy_eV_per_atom": -1.067, "structure_is_from": "the Materials Project"}, {"formula": "C", "share_of_atoms": 0.309}, {"formula": "MgCO3", "space_group": "R-3c", "share_of_atoms": 0.091, "formation_energy_eV_per_atom": -2.26, "structure_is_from": "the Materials Project"}], "energy_above_that_mixture_meV_per_atom": 151}, "measured": ["Measured at an unlisted temperature: a = 4.922 Å, b = 5.755 Å, c = 18.432 Å, α = 94.13°, β = 91.95° and γ = 96.13° (Acta Crystallographica E, 2004; COD 2203048). The relaxed volume is 7.6% smaller. In the measured cell, the relaxed fractional coordinates put every atom but H within 0.14 Å of its measured place, and every H within 0.29 Å. A measured place of H is often rough, above all where it was found with X-rays, which hardly see H and put it too near the atom that it is bonded to."], "notes_on_the_results": {"notes": ["DFT reaches this structure both by itself and after a learned potential has taken the relaxation's first steps. No distortion of lower symmetry was looked for, except any that an order of spins or orbitals brings, so the crystal may be unstable against one.", "Its volume ends 8% smaller than in the measured structure from which it began. The calculation leaves out thermal and zero-point expansion.", "The strongest bonds, judged by their lengths, form separate MgH₂₂C₁₈O₁₄ groups, and the shortest contact between those is H–O at 1.54 Å. Between atoms other than H it is O–O at 2.56 Å.", "No moments survive from a start with parallel spins.", "The band gap is indirect, from the zone-boundary point k = (0.5, 0, −0.5) to the zone-boundary point k = (0.5, −0.5, 0). The least direct gap lies at the zone-boundary point k = (−0.5, 0.5, 0.5). Here k is in the reciprocal axes of the conventional cell."]}, "run_times": {"relaxation_and_ground_state": ["The learned potential PET-MAD, first guess at the structure, which DFT may not use (55 atoms): 26 s on 4 vCPUs (AMD EPYC).", "r²SCAN+rVV10 single point, 2 runs (55 atoms, 20 k-points, spin-polarised): 11 to 15 s each on 16 vCPUs (Intel Xeon).", "r²SCAN+rVV10 relaxation, 5 runs (55 atoms): from 6 s (24 k-points, 2 steps) to 34 s (16 k-points, 13 steps) on 16 vCPUs, summing to 92 s.", "r²SCAN+rVV10 single point with band energies, 2 runs (55 atoms, 24 k-points): 11 s (bands at 68 k-points) and 18 s (bands at 22 k-points) on 16 vCPUs.", "Together these used 41 vCPU-minutes."]}}